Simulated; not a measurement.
{"formula": "BaSr4O5", "space_group": "C2/m", "property": "lattice thermal conductivity", "of": {"temperature_K": 600}, "method": {"name": "the phonons' Boltzmann equation with three-phonon, four-phonon and isotope scattering, and wave-like tunnelling between branches, on forces from r²SCAN", "program": "The DFT code, phono3py 4.13 and FourPhonon 1.3, with our own scripts for the force constants", "known_error": "In our tests near 300 K, some in PBEsol, crystals that were too anharmonic for this method or had imaginary modes came out at 0.3 to 4 times the measured value."}, "notes": ["Ba and Sr are ordered here on sites with like surroundings, over which a real sample may mix them at random. The conductivity is the ordered model's. Scattering by disorder is left out, so the disordered alloy's may be several times lower, above all where it mixes unlike masses.", "An element's sites are numbered in the order in which the structure lists them.", "Wavevectors q are in the reciprocal axes of the conventional cell.", "The remaining notes are on the crystal's structure and ground state.", "The gap in r²SCAN is typically 20 to 30% too narrow, by our tests."], "caution": "Some of these results are doubtful; see the notes after them.", "structure": {"cell": {"a": 12.295, "b": 3.698, "c": 9.095, "beta": 119.55}, "sites": [["Ba", "2a", 0, 0, 0], ["Sr", "4i", 0.1982, 0, 0.7963], ["Sr", "4i", 0.399, 0, 0.5952], ["O", "2c", 0, 0, 0.5], ["O", "4i", 0.2038, 0, 0.309], ["O", "4i", 0.3943, 0, 0.108]], "relaxed_in": "r²SCAN", "starting_structure": "a calculated one from the Alexandria database"}, "values": {"conductivity_W_per_m_K": null}, "ground_state": {"method": "r²SCAN", "program": "dft", "energy_above_hull_meV_per_atom": 17, "magnetic_order": "none"}, "notes_on_the_results": {"notes": ["The conductivity isn't settled, since at 600 K the calculated widths of its phonons are on average 9.2% of their frequencies, and we trust this perturbation theory only up to 8%. The fitted force constants give no imaginary phonon.", "The solution itself came to 2.14 W/(m K), as a mean over directions. That and the figures below may be far off, and count as no values. In our tests, crystals that were too anharmonic mostly came out at 0.4 to 0.9 times their measured conductivities, but CuI at 4 times. The force constants were fitted to the forces in 142 randomly displaced supercells, with Born charges found by perturbation theory with r²SCAN.", "By direction, the solution came to 2.12 W/(m K) along a, 2.48 along b and 2.00 along c, and its principal values are 1.75, 2.18 and 2.48. The lowest lies 21° from the normal to a and b.", "The heat capacity is 2.25 MJ/(m³ K). In displacements as large as classical thermal motion's, the cubic forces are 22% of the harmonic ones. The strongest bonds set that figure, which says little of a loosely held atom. Over all the modes, most of which carry little heat, the phonons' widths are on average 9.2% of their frequencies. Four-phonon collisions make 15% of the scattering of those that carry the heat.", "Half of the heat is carried by phonons below 51 cm⁻¹, and nine tenths below 184, in a spectrum that reaches 463. Half is carried by free paths of over 17 nm, in modes that hold 0.58% of the heat capacity. Half is carried by phonons that are faster than 2.8 km/s, and half by those that live longer than 5.1 ps. These medians follow whichever modes still carry the heat, so more scattering can raise them.", "By frequency, in steps of 50 cm⁻¹ from zero, the shares of the heat are 49, 26, 12, 5, 2, 1 and 2%, with 4% above 350. By branch, counted from the lowest at each wavevector, the first 6 carry 30, 19, 22, 2, 2 and 1%, and the other 24 together 23%.", "These are the 8 modes with the largest shares of the heat on this mesh of 1,050 wavevectors, each with its number of equivalent wavevectors, its frequency, speed and lifetime, and their joint share: branch 1 at q = (0, 1/15, 0), ×2, 18 cm⁻¹, 3.0 km/s, 80 ps, 3.7%; branch 1 at q = (1/5, 1/15, −1/7), ×4, 26 cm⁻¹, 2.9 km/s, 50 ps, 3.4%; branch 1 at q = (1/5, 0, −1/7), ×2, 19 cm⁻¹, 3.0 km/s, 75 ps, 3.2%; branch 2 at q = (1/5, 1/15, −1/7), ×4, 26 cm⁻¹, 2.9 km/s, 46 ps, 3.1%; branch 3 at q = (0, 1/15, 0), ×2, 33 cm⁻¹, 5.4 km/s, 17 ps, 2.5%; branch 3 at q = (1/5, 0, −1/7), ×2, 34 cm⁻¹, 5.3 km/s, 19 ps, 2.5%; branch 3 at q = (0, 1/15, 1/7), ×4, 45 cm⁻¹, 5.2 km/s, 10 ps, 2.2%; branch 3 at q = (1/5, 1/15, 0), ×4, 46 cm⁻¹, 5.2 km/s, 8.8 ps, 1.9%. The modes nearest Γ also stand for the longer waves that the mesh misses, so their shares, and those of the lowest frequencies, depend on the mesh. The four-phonon rates are sampled at random, so the lifetime and share of a mode that is scattered mostly that way can be far off.", "It would be 15% higher without four-phonon scattering, the same with one isotope of each element, and the same by relaxation times, which treat every collision as resisting the flow. Tunnelling between modes gives 21% of it, or 0.44 W/(m K), which is left out of the shares of the heat above. Our own correction for the longest sound waves, which phono3py's mesh samples poorly, gives 11% of the conductivity. In grains of 100 nm, whose walls scatter every phonon, it is 1.71 W/(m K), or 80% as much. Of the heat in those grains, tunnelling aside, half is carried below 66 cm⁻¹ and nine tenths below 238, and the lowest three branches carry 62%. With the bulk crystal's tunnelling, the conductivity within such a grain is 1.67 W/(m K) along a, 1.96 along b and 1.58 along c. Tunnelling isn't calculated again for the mean values without four-phonon scattering, with one isotope of each element and in grains, but is held at 0.44 W/(m K).", "By the fitted force constants, the lowest optical mode at Γ is 78 cm⁻¹, moving the atoms mostly along b, with 73% of its kinetic energy on Ba and 22% on Sr (17% on Sr2); and the lowest mode of the waves that double the cell, at q = (0, 0, 1/2), is 54 cm⁻¹, moving the atoms mostly along b, with 71% of its kinetic energy on Ba and 24% on Sr (20% on Sr1).", "At 600 K its phonons are strongly damped. Heat then also shifts their frequencies, which is left out, and can change the value by a third or more.", "A separate calculation of its harmonic spectrum, by frozen waves, found no imaginary mode at its own wavevectors."]}, "run_times": {"this_property": ["Drawing of randomly displaced supercells: 1 s on 4 vCPUs (AMD EPYC).", "r²SCAN single point, 114 runs: from 10 s (30 atoms, 2×2×2 k-mesh) to 33 s (40 atoms, 8 k-points) on 4 vCPUs (AMD EPYC), summing to 36 min.", "r²SCAN single point, 32 runs (50 atoms): from 10 s (6 k-points) to 13 s (8 k-points) on 16 vCPUs (AMD EPYC), summing to 6.1 min.", "r²SCAN DFPT permittivity and Born charges with their ground state (10 atoms, 54 k-points, further k-points of its own for the field's response): 11 s on 16 vCPUs (AMD EPYC).", "phono3py and FourPhonon, phonon Boltzmann transport with three-phonon scattering and randomly sampled four-phonon processes, after a fit of force constants to given forces (10 atoms, 1,050 three-phonon q-points): 7.5 min on 16 vCPUs (Intel Xeon).", "Together these used 6.1 vCPU-hours."]}}